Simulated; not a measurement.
{"formula": "BaAg2ZrF8", "space_group": "P2/m", "property": "orbital make-up of the electronic states", "method": {"name": "r²SCAN, with Löwdin's projections of the states", "program": "our DFT code", "known_error": "In our tests on 61 crystals, our DFT code and VASP agreed within 0.05 eV on a centre and 1 point on a share nine times in ten, but another choice of orbitals often changes a share by 10 to 60% of itself, and typically moves a centre by 0.1 eV, or by 0.3 for an early metal's d and 0.7 for a metal's p."}, "notes": ["Our DFT code projects the states on free atoms' orbitals, made orthogonal by Löwdin's method, and our own script averages over energy, so counts and shares are approximate.", "A shell's centre is the mean energy of the middle 80% of its filled states, over all its element's atoms, and its marks are the means around their 10% and 90% points. Its count includes its share of the bonds, so a formally empty shell has one too.", "What a shell has below the lowest energy that is counted, as in the 2s bands of N, O and F, is left out, so its count can be short.", "Energies are from the valence-band top, and states are counted down to −12 eV, or −17 for Ba 5p. A shell may have gaps between its marks, so its centre is a mean and needn't be a level. Weight in a distant band can pull a mark far out, and the centre too.", "The shares of the highest filled and the lowest empty state are means over any states that are degenerate with them. Those within 0.3 eV can differ, since a flatter band nearby can outweigh that state.", "The empty d shell of Ba is projected on for the shares, and not for the counts.", "The d shell of Ba is wide enough to take in part of the neighbours' states, so its weight in the filled states can be too high.", "These states are calculated without spin–orbit coupling, which would split Ba 5p.", "The remaining notes are on the crystal's structure and ground state.", "r²SCAN puts Cu's and Ag's filled d levels too high, so such a compound's gap is typically 1 to 2 eV too narrow, and can close."], "caution": "Some of these results are doubtful; see the notes after them.", "structure": {"cell": {"a": 4.416, "b": 7.892, "c": 5.602, "beta": 95.54}, "sites": [["Ag", "2i", 0, 0.247, 0], ["Ba", "1g", 0.5, 0, 0.5], ["Zr", "1h", 0.5, 0.5, 0.5], ["F", "2m", 0.0205, 0, 0.7549], ["F", "2n", 0.1058, 0.5, 0.284], ["F", "4o", 0.399, 0.3045, 0.7149]], "relaxed_in": "r²SCAN", "starting_structure": "a calculated one from the Alexandria database"}, "values": {"filled_shells": {"Ag 4d": {"electrons_per_atom": 9.9, "centre_eV": -0.94, "lower_mark_eV": -2.4, "upper_mark_eV": -0.4}, "Ba 5p": {"electrons_per_atom": 5.9, "centre_eV": -10.77, "lower_mark_eV": -10.9, "upper_mark_eV": -9.4}, "Zr 4d": {"electrons_per_atom": 1.5, "centre_eV": -5.5, "lower_mark_eV": -5.9, "upper_mark_eV": -4.2}, "F 2p": {"electrons_per_atom": 5.7, "centre_eV": -4.09, "lower_mark_eV": -5.6, "upper_mark_eV": -2.6}}, "shares_within_0.3_eV_of_the_valence_band_top_percent": {"Ag 4d": 75, "F 2p": 23, "the rest": 1}, "shares_within_0.3_eV_of_the_conduction_band_bottom_percent": {"F 2p": 5, "Zr 4d": 3, "Ag 4d": 1, "Ba 5d": 1, "the rest": 90}, "shares_of_the_highest_filled_state_percent": {"Ag 4d": 74, "F 2p": 25}, "shares_of_the_lowest_empty_state_percent": {"F 2p": 3, "Zr 4d": 2, "Ag 4d": 1, "Ba 5d": 1, "the rest": 92}}, "ground_state": {"method": "r²SCAN", "program": "our DFT code", "energy_above_hull_meV_per_atom": 98, "magnetic_order": "none"}, "notes_on_the_results": {"notes": ["The highest energy at which Ba 5p holds most of the states is −10.47 eV, and the next band begins 4.40 eV above that.", "The rest of the states lies in shells that aren't named, such as most elements' outer s, or in no orbital, as between the atoms. At the conduction-band bottom it is so large that the named shells are a poor description. Most metals' empty p shells aren't projected on, so their neighbours' counts and shares take in part of that weight."]}, "run_times": {"this_property": ["Our DFT code, r²SCAN single point with density of states, 2 runs (12 atoms, 120 k-points, 910-point k-mesh for the density of states): 24 to 25 s each on 16 vCPUs (AMD EPYC).", "Of these, the runs added for the analysis of the shells (methods run: r²SCAN) used 6.4 vCPU-minutes.", "Of these, the runs added for the analysis of the band edges (methods run: r²SCAN) used 6.7 vCPU-minutes.", "A calculation may also rest on runs that weren't added for it."]}}